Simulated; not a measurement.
{"formula": "VOF2", "space_group": "P1", "property": "magnetic ordering temperature, exchange couplings and magnons", "method": {"name": "r²SCAN+U (U = 1 eV on V) fit to collinear orders' energies, with a classical Monte Carlo", "program": "The DFT code and UppASD 6.0.2", "known_error": "On oxides and fluorides with a U it was mostly too low, and came within a quarter of the measured ordering temperature for 7 of 9 in our first test but only 1 of 11 in a second, where it gave 0.1 to 2 times the measured one, and it was far too high for a ferromagnetic iodide."}, "notes": ["These values belong to the calculated collinear order, which may well not be the real one, and another order would have others.", "The couplings are from the energies of collinear orders, with the relaxed crystal held. 24 runs were made, in cells of up to 48 atoms. The k-meshes have 18 to 40 points.", "The model leaves out anisotropy, which can hold a collinear order against a small gain.", "The Curie–Weiss temperature is much rougher than an ordering temperature, and can have the wrong sign where couplings compete.", "A coupling's neighbours are the number of such pairs that an atom of its first site has, on average.", "With a U the couplings and magnons may still be too strong. Classical spins order too low, which can hide that in the temperature.", "An element's sites are numbered as they come in the structure.", "The remaining notes are on the crystal's structure and ground state.", "In our tests on five chlorides and bromides, the gap in r²SCAN with a U was up to 1.5 eV too narrow. We have tested no fluoride, whose gap may be several eV too narrow.", "r²SCAN+U can choose the wrong magnetic order, or give one to a crystal that really has none."], "caution": "Some of these results are doubtful; see the notes after them.", "values": {"curie_temperature_K": null, "mean_field_temperature_K": null, "curie_weiss_temperature_K": 211, "model_keeps_the_order": false, "magnon_bandwidth_meV": null, "mean_spins_with_what_they_induce_μB": {"V1": 2.0, "V2": 1.0, "V3": 1.0, "V4": 1.0, "V6": 1.0}, "chief_couplings": [{"pair": "V2–V4", "distance_Å": 3.47, "neighbours": 1, "J_meV": 23.7}, {"pair": "V2–V4", "distance_Å": 3.87, "neighbours": 1, "J_meV": 1.6}, {"pair": "V1–V3", "distance_Å": 3.52, "neighbours": 1, "J_meV": 48.2}, {"pair": "V1–V3", "distance_Å": 3.68, "neighbours": 1, "J_meV": 1.6}, {"pair": "V1–V3", "distance_Å": 3.76, "neighbours": 1, "J_meV": 2.6}, {"pair": "V1–V6", "distance_Å": 3.53, "neighbours": 1, "J_meV": 47.0}, {"pair": "V1–V6", "distance_Å": 3.68, "neighbours": 1, "J_meV": 1.5}, {"pair": "V1–V6", "distance_Å": 3.75, "neighbours": 1, "J_meV": 1.4}, {"pair": "V4–V6", "distance_Å": 3.62, "neighbours": 1, "J_meV": -2.8}, {"pair": "V4–V6", "distance_Å": 3.63, "neighbours": 1, "J_meV": 1.5}, {"pair": "V4–V6", "distance_Å": 3.78, "neighbours": 1, "J_meV": -2.0}, {"pair": "V1–V1", "distance_Å": 5.12, "neighbours": 2, "J_meV": -3.3}, {"pair": "V2–V2", "distance_Å": 5.12, "neighbours": 2, "J_meV": 3.5}, {"pair": "V2–V3", "distance_Å": 5.27, "neighbours": 1, "J_meV": 1.2}]}, "structure": {"cell": {"a": 5.121, "b": 5.12, "c": 13.101, "alpha": 89.46, "beta": 89.8, "gamma": 60.45}, "sites": [["V", "1a", 0, 0, 0], ["V", "1a", 0.0147, 0.9595, 0.4949], ["V", "1a", 0.3048, 0.3315, 0.8373], ["V", "1a", 0.3417, 0.3588, 0.3287], ["V", "1a", 0.6331, 0.6385, 0.6662], ["V", "1a", 0.693, 0.6684, 0.1625], ["O", "1a", 0.0876, 0.679, 0.4187], ["O", "1a", 0.0996, 0.2494, 0.9134], ["O", "1a", 0.348, 0.74, 0.5876], ["O", "1a", 0.4194, 0.5562, 0.2491], ["O", "1a", 0.5858, 0.4296, 0.7512], ["O", "1a", 0.9014, 0.7495, 0.0879], ["F", "1a", 0.0057, 0.3825, 0.2514], ["F", "1a", 0.249, 0.1001, 0.4227], ["F", "1a", 0.2672, 0.6677, 0.9177], ["F", "1a", 0.3204, 0.9363, 0.0905], ["F", "1a", 0.4218, 1.0027, 0.7434], ["F", "1a", 0.6021, 0.9694, 0.2645], ["F", "1a", 0.6642, 0.2673, 0.4234], ["F", "1a", 0.6775, 0.0667, 0.9126], ["F", "1a", 0.7288, 0.3352, 0.0811], ["F", "1a", 0.7533, 0.9202, 0.5874], ["F", "1a", 0.9235, 0.3355, 0.5871], ["F", "1a", 0.9978, 0.5975, 0.7466]], "relaxed_in": "r²SCAN+U (U = 1 eV on V)", "starting_structure": "a calculated one from the Materials Project"}, "ground_state": {"method": "r²SCAN+U", "program": "dft", "energy_above_hull_meV_per_atom": 26, "magnetic_order": "ferromagnetic", "kind_of_order_is_decided_in_this_method": false}, "notes_on_the_results": {"notes": ["They are fitted to E = −Σ J e·e over pairs of unit vectors, so a positive J favours parallel spins. There are 16 couplings, out to 5.3 Å, which take in those of longer bonds. Of the couplings, 2 are too small to tell from none, and taken as none. The fit has no separate term for 17 bonds within that reach, the shortest at 5.12 Å, so their couplings are either missing or taken in by others. The fit misses the energies by 0.29 meV per spin, where those energies span 52 meV per spin.", "All of one atom's couplings add up to: V1 +95.8, V2 +33.6, V3 +53.6, V4 +22.0, V6 +46.7 meV.", "Cooled in UppASD, the model ends in another collinear order, 1.3 meV per spin below this order. That gain is 5.0% of the cooled state's energy. In that state the V4–V6 pairs at 3.62 Å that are parallel in this order have a mean cosine of −1.00, and the V4–V6 pairs at 3.78 Å that are parallel in this order have a mean cosine of −1.00.", "In a classical Monte Carlo (UppASD) the cooled state orders at 29 K, against 276 K in mean field. Since that state isn't the collinear order that was calculated, neither of its temperatures is given as a value.", "With the same couplings, quantum spins that all had one S would have mean-field and Curie–Weiss temperatures (S + 1)/S times as large as these classical ones. But the model's moments differ in size, and if the real spins do too, no such factor holds.", "The remaining notes are on the crystal's structure and ground state.", "The crystal lies 26 meV per atom above another structure of this formula, one from our own calculations in space group Cc.", "The magnetic order is undecided, since the lowest states are too close to rank with confidence."]}, "run_times": {"this_property": ["r²SCAN+U single point, 24 runs (spin-polarised): from 14 s (24 atoms, 40 k-points) to 73 s (48 atoms, 20 k-points) on 16 vCPUs (AMD EPYC), summing to 15 min.", "UppASD, classical Heisenberg Monte Carlo temperature scan with the model's ground state (5 spins and 14 couplings per cell, supercells of some thousands of spins): 34 s on 16 vCPUs (AMD EPYC).", "Together these used 4.2 vCPU-hours."]}}